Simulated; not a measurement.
{"material": "amorphous Ge₂₇Se₂₆Te₂₆S₂₁", "nominal_atomic_percent": {"Ge": 27.0, "S": 21.0, "Se": 26.0, "Te": 26.0}, "how_its_cells_were_made": "A learned potential (a NEP) cooled 6 melts of about 100 atoms (starting temperature 1200 K) at 0.7 K/ps, under 0.3 GPa, and another, PET-MAD, annealed them. VASP, in r²SCAN+rVV10 without spin, then relaxed each glass's atoms and volume at 0 K. The melts were cooled under a load, which was chosen to bring six trial glasses near their measured densities. So fast a quench leaves more disorder than a real glass has, and the composition may really crystallise or unmix.", "cell": "Number 4 of 6. One cell's values scatter about the glass's.", "atoms_in_the_cell": {"Ge": 27, "S": 21, "Se": 26, "Te": 26}, "structure": {"method": "A learned potential's quench, last relaxed in r²SCAN+rVV10 by our DFT code.", "cubic_cell_side_angstrom": 14.631, "positions_angstrom": {"Ge": [[14.04, 1.16, 2.75], [6.58, 12.1, 10.96], [1.23, 9.5, 9.66], [0.46, 4.05, 13.02], [10.57, 7.44, 13.07], [6.54, 3.06, 10.06], [2.64, 0.81, 7.86], [3.89, 4.21, 7.82], [13.08, 11.81, 9.92], [14.38, 12.57, 1.4], [9.19, 11.21, 9.18], [13.8, 7.97, 7.15], [10.42, 6.7, 5.45], [11.12, 13.78, 2.08], [0.23, 11.23, 12.65], [8.43, 7.15, 1.15], [9.89, 2.94, 5.7], [2.7, 7.35, 6.56], [2.7, 6.1, 0.3], [13.0, 5.31, 11.31], [5.89, 4.85, 1.89], [0.72, 3.2, 9.53], [7.71, 8.88, 11.47], [0.32, 13.75, 5.11], [11.77, 3.76, 3.61], [4.95, 0.63, 10.68], [5.8, 6.56, 13.52]], "S": [[8.82, 12.35, 11.07], [0.88, 11.08, 0.15], [7.69, 5.86, 2.83], [5.94, 4.65, 8.61], [4.03, 2.19, 6.83], [3.65, 6.78, 13.02], [11.77, 7.04, 7.26], [14.08, 8.18, 9.37], [14.46, 0.13, 0.78], [9.41, 9.33, 12.82], [0.47, 5.99, 11.87], [6.15, 4.49, 14.33], [4.06, 5.63, 6.07], [8.04, 12.29, 7.6], [8.47, 9.08, 9.37], [1.76, 9.79, 11.82], [3.01, 14.53, 9.86], [0.59, 1.68, 7.89], [6.56, 0.97, 9.2], [6.01, 10.21, 12.01], [2.37, 4.73, 9.33]], "Se": [[9.18, 0.93, 6.76], [1.09, 2.21, 11.65], [5.4, 13.61, 12.34], [0.57, 13.52, 12.19], [1.17, 1.27, 4.24], [1.0, 12.12, 3.34], [9.3, 5.71, 14.1], [12.36, 14.61, 3.96], [4.81, 2.75, 11.67], [1.96, 3.84, 0.19], [6.79, 6.71, 11.34], [1.06, 7.71, 0.71], [0.58, 11.62, 8.79], [13.55, 3.4, 2.11], [9.71, 2.62, 3.33], [12.17, 11.81, 1.24], [11.29, 6.91, 10.88], [3.23, 9.11, 4.99], [6.5, 8.3, 0.32], [14.39, 9.94, 5.91], [12.26, 3.2, 5.86], [3.95, 6.18, 2.3], [12.77, 10.48, 11.89], [13.23, 4.22, 9.21], [11.35, 6.08, 3.35], [0.59, 6.23, 6.35]], "Te": [[2.82, 13.22, 6.42], [5.81, 12.05, 8.48], [10.11, 9.09, 1.77], [9.22, 9.05, 5.1], [11.11, 0.77, 0.04], [3.38, 13.92, 1.7], [5.31, 13.85, 5.25], [5.47, 8.22, 4.21], [11.48, 11.16, 8.02], [8.36, 0.83, 14.44], [8.67, 5.1, 6.53], [13.46, 8.84, 3.78], [8.09, 12.77, 0.27], [5.04, 12.21, 3.11], [9.87, 1.29, 10.89], [0.6, 6.87, 3.16], [5.02, 1.2, 0.69], [13.09, 14.21, 10.87], [5.72, 2.53, 3.04], [12.53, 3.95, 13.45], [12.26, 8.2, 0.24], [8.78, 13.03, 2.91], [11.1, 0.99, 8.46], [6.95, 8.56, 6.54], [3.41, 8.38, 8.88], [8.89, 3.83, 10.85]]}}, "density": {"method": "The volume that VASP's r²SCAN+rVV10 gave after the learned potential's quench.", "known_error": "It was about 4% under the measured density in 32 chalcogenide glasses and films.", "g_per_cm3": 4.24}, "thermal_conductivity": {"method": "Calculated by the harmonic theory of Allen and Feldman, in r²SCAN+rVV10 without spin, by our plane-wave PAW DFT code. That relaxed the cell's atoms again at its volume, to 0.003 eV/Å, and found its force constants by perturbation theory, at 300 eV and Γ. They were interpolated to 4×4×4 wavevectors, with the long-ranged forces of the Born charges. A mode's diffusivity sums its couplings to the others by the heat flux, and we gave that sum's delta function a Gaussian's standard deviation of 0.43 meV, which is four spacings of the lower half of the modes. The modes have Bose–Einstein statistics, and the structure is frozen at every temperature. Anharmonicity, the long free paths of sound waves, any electrons' heat and a film's interfaces are left out.", "known_error": "It usually reads low, and it failed its check on changes. For about 35 chalcogenide glasses and films at room temperature, it gave a median of about 0.75 of the measured value, and 0.6 to 1.15 for eight in ten. Most bulk selenides read about 0.7, as did Ge₂Sb₂Te₅, the best-measured film, while one laboratory's films and two Te-rich glasses mostly read high. It followed the changes among bulk Ge–Ga–Se glasses, but among like tellurides it did worse than assuming none. Other temperatures are unchecked, and many such glasses soften or crystallise below 600 K.", "at_300_k_w_per_m_k": 0.127, "along_x_y_and_z_at_300_k_w_per_m_k": [0.142, 0.12, 0.119], "by_temperature_w_per_m_k": {"100 K": 0.114, "150 K": 0.121, "200 K": 0.124, "250 K": 0.126, "300 K": 0.127, "400 K": 0.128, "500 K": 0.128, "600 K": 0.129}}, "dielectric_response": {"method": "Perturbation theory in r²SCAN+rVV10 by our DFT code, on one shifted k-point, with the ions' part from the harmonic modes at Γ. One soft mode can dominate that part in a cell.", "known_error": "These weren't checked against measurements, and defect levels in a quenched cell's gap can inflate them. In 99 chalcogenide cells the electronic constant was a median 6% above that of a method in VASP, and the static one 9%.", "electronic_dielectric_constant": 7.05, "static_dielectric_constant": 9.38, "mean_born_charges_e": {"Ge": 2.48, "S": -1.61, "Se": -1.26, "Te": -0.02}}, "run_times": ["r²SCAN+rVV10 relaxation, perturbation theory with a field and Allen–Feldman sums in our DFT code (100 atoms): 980 s on 16 vCPUs (AMD EPYC)."]}